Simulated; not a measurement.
{"subject": "Segregation of Mo to the coincidence interface of Ir(111) with bcc Ta(110)", "series": ["Guests at the coincidence interface of Ir(111) with bcc Ta(110), in which the guest changes", "Mo at the interfaces of Ir (fcc), in which the other material or the faces that meet changes"], "method": "Plane-wave PAW r²SCAN, at a cutoff of 570 eV, with no spin–orbit coupling, zero-point energy or entropy. The periodic cell has 112 sites and one guest for every 0.77 nm² of the interface, 8.2 Å from its images. Its size is fixed, and its second interface, whose atoms are held, is 13.4 Å away across the Ir. The learned potential PET-MAD proposed forms at the interface from 27 starts. r²SCAN relaxed 7 of those forms, mostly the likeliest to be lowest. The perfect crystal, in a cell of 108 sites, was searched likewise. The starts had the guest both on sites and in holes, and an atom that it replaces goes to the perfect crystal. A guest beside a vacancy wasn't tried, and a large one may lie lower there. Nor was it tried on the sites of the Ta or inside that, where it may lie lower. Relaxations ran to 0.015 eV/Å, looser than the program's default, on 5 k-points with a Gaussian smearing of 0.25 eV. Each energy is a single point on 33 k-points, at a smearing of 0.15 eV, with a search for lower electronic states, extrapolated to no smearing. In those the program solves a few k-points and interpolates to the rest, which isn't its default, and the search's trials take a coarser mesh. The other cells' meshes are about as dense. The other methods are such single points on r²SCAN's lowest structures, scaled to their own volume of Ir: PBEsol (330 eV, lengths × 0.9959) and RPBE (330 eV, lengths × 1.011). Neighbours are an element's atoms up to 1.25 times as far as its nearest. A segregation energy is a form's energy less that of the guest's lowest form in the perfect crystal, so a negative one means that the interface binds it. Whether the guest would dissolve or precipitate isn't tested.", "known_errors": "In our tests on 6 cases at interfaces, twice the area moved the lowest segregation energy by 0.04 eV on average (8% of the mean size, and at most 0.11 eV), and the change in the work of separation by 0.07 eV on average (8% of the mean size, and at most 0.18 eV). Harder searches on other potentials found a form over 0.05 eV lower, in the bulk or at the interface, in none of 20 random cases, and on the faces in 4 of 20. None of those tests had a compound wire or SiO2. ", "lab_check": "Too few measurements could be compared to pass or fail our segregation energies at interfaces. Against the only one, a loosely measured enthalpy at Al's interface with Al₂O₃, r²SCAN bound the guest too weakly, by 57% of the measured size.", "clean_interface": {"method": "r²SCAN", "surface_cells_of_wire_and_partner": [6, 5], "angle_between_their_shortest_lattice_vectors_deg": 19.5, "wire_strain_percent": 0, "partner_principal_strains_percent": [0.8, -1.3], "wire_thickness_A": 13.4, "partner_thickness_A": 9.3, "wire_atoms_in_a_full_layer": 12, "wire_atoms_added_at_the_interface": 0, "wires_outer_layers": [{"atoms": 12, "spacing_from_the_partners_first_layer_A": 2.3}], "pairs_across_the_interface": {"Ir-Ta": {"shortest_A": 2.51, "within_3.73_A": {"pairs_per_nm2": 52.1, "mean_A": 3.0}}}, "work_of_separation_J_m2": 5.7, "work_of_parting_one_layer_within_the_wire_J_m2": 3.67, "found_by": "learned potentials' searches over translations and the number of the wire's atoms, with the lowest forms relaxed in r²SCAN. The orientation and termination were chosen, and the interface was kept sharp."}, "in_the_perfect_crystal": [{"form": "in place of Ir", "r²SCAN": {"site_without_the_guest": {"neighbours": "12 Ir at a mean 2.72 Å", "Voronoi_volume_A3": 14.2}, "guest_to_neighbours_A": {"Ir": [2.7, 2.7, 2.7, 2.7, 2.7, 2.7, 2.7, 2.7, 2.7, 2.7, 2.7, 2.7]}, "guest_Voronoi_volume_A3": 14.0, "largest_move_of_the_host_A": 0.03, "guest_Bader_charge_e": 1.23}}], "at_the_interface": [{"form": "in place of Ir, 3.4 Å from the plane", "such_places_per_nm2": 2.6, "r²SCAN": {"site_without_the_guest": {"neighbours": "12 Ir at a mean 2.72 Å", "Voronoi_volume_A3": 14.3}, "guest_to_neighbours_A": {"Ir": [2.67, 2.67, 2.68, 2.69, 2.7, 2.7, 2.7, 2.71, 2.72, 2.74, 2.75, 2.79]}, "guest_Voronoi_volume_A3": 14.1, "largest_move_of_the_host_A": 0.04, "guest_Bader_charge_e": 1.21, "segregation_energy_eV": 0.14}}, {"form": "in place of Ir, 3.4 Å from the plane (the tightest site)", "such_places_per_nm2": 2.6, "r²SCAN": {"site_without_the_guest": {"neighbours": "12 Ir at a mean 2.72 Å", "Voronoi_volume_A3": 14.2}, "guest_to_neighbours_A": {"Ir": [2.65, 2.67, 2.68, 2.69, 2.69, 2.69, 2.7, 2.72, 2.72, 2.75, 2.77, 2.8]}, "guest_Voronoi_volume_A3": 14.0, "largest_move_of_the_host_A": 0.04, "guest_Bader_charge_e": 1.22, "segregation_energy_eV": 0.15}}, {"form": "in place of Ir, 3.4 Å from the plane", "such_places_per_nm2": 2.6, "r²SCAN": {"site_without_the_guest": {"neighbours": "12 Ir at a mean 2.73 Å", "Voronoi_volume_A3": 14.4}, "guest_to_neighbours_A": {"Ir": [2.67, 2.67, 2.68, 2.69, 2.71, 2.71, 2.72, 2.72, 2.73, 2.75, 2.78, 2.78]}, "guest_Voronoi_volume_A3": 14.2, "largest_move_of_the_host_A": 0.04, "guest_Bader_charge_e": 1.22, "segregation_energy_eV": 0.15}}, {"form": "in place of Ir, 3.4 Å from the plane", "such_places_per_nm2": 2.6, "r²SCAN": {"site_without_the_guest": {"neighbours": "12 Ir at a mean 2.73 Å", "Voronoi_volume_A3": 14.4}, "guest_to_neighbours_A": {"Ir": [2.65, 2.67, 2.69, 2.71, 2.72, 2.72, 2.73, 2.73, 2.73, 2.73, 2.75, 2.79]}, "guest_Voronoi_volume_A3": 14.2, "largest_move_of_the_host_A": 0.04, "guest_Bader_charge_e": 1.21, "segregation_energy_eV": 0.18}}, {"form": "in place of Ir, 3.4 Å from the plane", "such_places_per_nm2": 2.6, "r²SCAN": {"site_without_the_guest": {"neighbours": "12 Ir at a mean 2.73 Å", "Voronoi_volume_A3": 14.3}, "guest_to_neighbours_A": {"Ir": [2.67, 2.68, 2.68, 2.69, 2.69, 2.69, 2.71, 2.72, 2.75, 2.76, 2.76, 2.77]}, "guest_Voronoi_volume_A3": 14.1, "largest_move_of_the_host_A": 0.05, "guest_Bader_charge_e": 1.22, "segregation_energy_eV": 0.18}}, {"form": "in place of Ir, 3.4 Å from the plane", "such_places_per_nm2": 2.6, "r²SCAN": {"site_without_the_guest": {"neighbours": "12 Ir at a mean 2.72 Å", "Voronoi_volume_A3": 14.2}, "guest_to_neighbours_A": {"Ir": [2.67, 2.68, 2.68, 2.68, 2.69, 2.71, 2.71, 2.72, 2.72, 2.72, 2.75, 2.76]}, "guest_Voronoi_volume_A3": 14.0, "largest_move_of_the_host_A": 0.04, "guest_Bader_charge_e": 1.21, "segregation_energy_eV": 0.19}}, {"form": "in place of Ir, 1.1 Å from the plane (the roomiest site)", "such_places_per_nm2": 2.6, "r²SCAN": {"site_without_the_guest": {"neighbours": "1 Ta at a mean 2.51 Å and 9 Ir at a mean 2.75 Å", "Voronoi_volume_A3": 15.2}, "guest_to_neighbours_A": {"Ta": [2.63], "Ir": [2.64, 2.66, 2.66, 2.7, 2.7, 2.71, 2.72, 2.75, 2.78]}, "guest_Voronoi_volume_A3": 14.9, "largest_move_of_the_host_A": 0.07, "guest_Bader_charge_e": 0.89, "segregation_energy_eV": 0.97}}], "lowest_form": {"segregation_energy_eV": {"r²SCAN": 0.14, "PBEsol": 0.1, "RPBE": 0.12}, "agreement": "The methods agree on the sign. In r²SCAN, PBEsol and RPBE the guest prefers the bulk. They span 0.04 eV, or 29% of the largest."}, "cohesion": {"method": "The cell is parted between its two materials by 13 Å of vacuum, with a dipole correction, and relaxed. The change in the work of separation is the guest's energy on the faces less that in its lowest form at the interface (Rice and Wang's measure), so a positive one strengthens it and a negative one embrittles it. This is ideal brittle parting, with no plasticity, and it matters only as far as the guest gathers there. r²SCAN relaxed 2 of the potential's forms on the faces. The two materials stay joined at the cell's second interface.", "lab_check": "This sort missed its lab check, of the sign of a guest's effect on adhesion. With the guest in the lowest form that counted on either face, r²SCAN (in some cases r²SCAN+rVV10) had the right sign in 12 of 13 cases where it lowers a measured adhesion, and in 6 of 11 where it raises one (3 of 11 before we found values on oxides' faces unsound, and stopped counting them). With the guest kept on the wire's face those were 9 of 13 and 9 of 11. Most of the measurements are loose, and a bare face can be far more reactive than a real one.", "doubts": ["Some of these results are doubtful; see the notes after them."], "with_the_guest_on_the_face_of_the_wire": {"form": "in place of Ir, 2.1 Å beneath the outermost plane of the face of Ir", "r²SCAN": {"site_without_the_guest": {"neighbours": "12 Ir at a mean 2.71 Å", "Voronoi_volume_A3": 14.0}, "guest_to_neighbours_A": {"Ir": [2.62, 2.62, 2.62, 2.68, 2.68, 2.69, 2.7, 2.7, 2.7, 2.75, 2.76, 2.76]}, "guest_Voronoi_volume_A3": 13.8, "largest_move_of_the_host_A": 0.05, "guest_Bader_charge_e": 1.29, "change_in_work_function_eV": -0.07, "segregation_energy_eV": -0.36}, "change_in_work_of_separation_eV_per_guest": {"r²SCAN": -0.5, "PBEsol": -0.41, "RPBE": -0.44}}, "with_the_guest_on_the_face_of_the_other_material": {"form": "added, 1.7 Å beyond the outermost plane of the face of Ta", "r²SCAN": {"guest_to_neighbours_A": {"Ta": [2.47, 2.47, 2.79, 2.79]}, "largest_move_of_the_host_A": 0.11, "guest_Bader_charge_e": -0.54, "change_in_work_function_eV": -0.54}}, "notes_on_the_results": {"doubts": ["The clean Ir parts more easily within itself, so this isn't where the joint would break, and its own atoms may also gain by staying on the other face."]}}, "structure": {"about": "The lowest form at the interface, relaxed in r²SCAN, in Å, from the guest outwards. The interface is normal to z.", "cell": [[-4.078, 7.063, 0.0], [-6.797, -7.063, 0.0], [-0.947, -0.616, 22.764]], "atoms": "Mo 0.00 0.00 0.00; Ir -2.67 -0.04 -0.04; Ir 1.34 2.31 0.01; Ir -1.32 -0.87 2.17; Ir 1.36 -2.32 -0.02; Ir -1.36 2.33 -0.02; Ir -1.33 0.77 -2.22; Ir 1.39 -0.73 2.20; Ir 1.36 0.76 -2.22; Ir 0.02 -1.57 -2.22; Ir -1.32 -2.40 -0.04; Ir 2.75 -0.03 -0.04; Ir -0.08 1.59 2.29; Ir 2.69 1.50 2.26; Ir 0.01 3.11 -2.23; Ir -2.70 -1.59 -2.24; Ir -2.74 1.51 2.25; Ir 2.74 -1.59 -2.23; Ir 0.08 -3.18 2.27; Ir 0.03 4.66 -0.04; Ir -4.05 -2.33 -0.02; Ir -4.06 -0.72 2.21; Ir 4.05 2.34 -0.02; Ir -4.06 0.78 -2.23; Ir 2.72 3.12 -2.23; Ir 0.01 1.55 -4.45; Ir -1.34 -0.78 -4.45; Ir -2.72 -3.12 2.26; Ir 1.44 3.88 2.26; Ir 1.38 -0.80 -4.45; Ir 4.09 0.78 -2.24; Ir 1.36 -3.94 -2.23; Ir 0.00 -4.73 0.01; Ir -1.35 -3.96 -2.23; Ir 4.13 -0.87 2.16; Ir -1.36 3.95 2.26; Ta 0.93 1.15 4.57; Ta -1.64 -0.11 4.54; Ta 1.38 -1.70 4.55; Ir -2.72 1.56 -4.47; Ir 2.74 1.56 -4.46; Ir 0.01 -3.16 -4.46; Ta -1.12 -2.99 4.53; Ta -2.14 2.64 4.53; Ta 3.79 -0.11 4.54; Ir -1.35 3.91 -4.44; Ir -4.05 -0.80 -4.45; Ir 1.37 3.91 -4.44; Ir 1.38 5.48 -2.23; Ir -2.71 -3.15 -4.44; Ir 4.09 -0.79 -4.44; Ta 0.24 4.08 4.53; Ir -1.44 -5.49 2.29; Ta 3.29 2.64 4.53; Ta -4.06 -1.69 4.54; Ir 0.04 -0.03 -6.66; Ta -0.12 -0.91 6.86; Ir -1.37 -2.33 -6.64; Ir 1.35 2.36 -6.64; Ir -1.33 2.32 -6.66; Ir -1.36 -7.06 -0.02; Ta -0.65 1.92 6.90; Ir 1.37 -2.39 -6.66; Ir -2.69 0.00 -6.69; Ir -1.35 -5.52 -4.45; Ir 2.75 0.00 -6.69; Ta 2.34 0.50 6.90; Ta -0.43 -5.90 4.56; Ta -3.10 0.50 6.89; Ta -2.57 -2.32 6.89; Ta 2.87 -2.32 6.89; Ta 0.41 -3.72 6.89; Ta 1.77 3.34 6.89; Ir -0.01 -4.70 -6.65; Ir -0.01 4.73 -6.64; Ir 4.10 2.32 -6.66; Ir 2.73 4.68 -6.66; Ir 5.48 -0.03 -6.66; Ta -2.01 -5.14 6.90; Ir 1.42 0.82 -8.94; Ir 0.03 -1.62 -8.95; Ir -1.25 0.75 -8.99; Ta 1.23 6.16 6.87; Ta 0.82 1.22 9.19; Ta -1.63 -0.20 9.18; Ir -0.02 3.20 -8.85; Ta 1.38 -1.62 9.20; Ir 2.67 -1.55 -8.94; Ir -2.76 -1.55 -8.94; Ta -1.08 -3.02 9.20; Ir -1.38 -3.87 -8.85; Ir 2.73 3.05 -8.90; Ta -2.15 2.62 9.22; Ir -4.02 0.82 -8.94; Ir 1.37 -4.02 -8.90; Ta 3.80 -0.20 9.18; Ir 4.19 0.75 -8.99; Ta 0.28 4.04 9.20; Ta 3.28 2.62 9.22; Ta -4.05 -1.62 9.20; Ir 1.39 5.44 -8.95; Ta -0.54 -5.84 9.19; Ta 0.80 -0.31 -11.21; Ta -1.57 -1.74 -11.21; Ta 0.32 2.44 -11.21; Ta -2.26 1.17 -11.25; Ta 1.37 -3.04 -11.22; Ta 3.17 1.17 -11.25; Ta 3.87 -1.74 -11.21; Ta -1.04 -4.62 -11.21; Ta 2.73 4.03 -11.22; Ta 2.16 6.76 -11.21"}, "run_times": ["relaxations with the learned potential PET-MAD, which propose the guest's sites, 3 runs (108 to 112 atoms): 103 to 207 s each on 16 vCPUs (AMD EPYC, Intel Xeon).", "r²SCAN relaxation, 13 runs (108 to 112 atoms): 135 to 1,597 s each on 8 vCPUs (AMD EPYC, Intel Xeon).", "r²SCAN single point, with a search for lower electronic states, in the DFT code, 10 runs (108 to 112 atoms): 302 to 1,571 s each on 16 vCPUs (AMD EPYC, Intel Xeon, Intel Xeon 6975P-C).", "PBEsol stresses of the perfect crystal, for its lattice, in the DFT code (1 atoms): 5 s on 16 vCPUs (AMD EPYC).", "PBEsol single point, with a search for lower electronic states, in the DFT code, 4 runs (108 to 112 atoms): 139 to 975 s each on 8 vCPUs (AMD EPYC, AMD EPYC 9755).", "RPBE stresses of the perfect crystal, for its lattice, in the DFT code (1 atoms): 5 s on 16 vCPUs (AMD EPYC).", "RPBE single point, with a search for lower electronic states, in the DFT code, 4 runs (108 to 112 atoms): 145 to 1,012 s each on 8 vCPUs (AMD EPYC, AMD EPYC 9755).", "r²SCAN relaxation (112 atoms): 18 s on one H200.", "r²SCAN relaxation, 2 runs (112 to 113 atoms): 386 to 817 s each on 16 vCPUs (AMD EPYC, AMD EPYC 9755).", "r²SCAN relaxation (112 atoms): 29 s on one H100.", "r²SCAN single point, with a search for lower electronic states, in the DFT code (112 atoms): 77 s on one H200.", "r²SCAN single point, with a search for lower electronic states, in the DFT code, 2 runs (112 to 113 atoms): 87 to 105 s each on one H100.", "PBEsol single point, with a search for lower electronic states, in the DFT code, 2 runs (112 to 113 atoms): 31 to 33 s each on one H100.", "PBEsol single point, with a search for lower electronic states, in the DFT code (112 atoms): 934 s on 16 vCPUs (Intel Xeon).", "RPBE single point, with a search for lower electronic states, in the DFT code, 2 runs (112 to 113 atoms): 28 to 31 s each on one H100.", "RPBE single point, with a search for lower electronic states, in the DFT code (112 atoms): 722 s on 16 vCPUs (Intel Xeon 6975P-C)."]}